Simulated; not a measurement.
{"formula": "B6P", "space_group": "R-3m", "property": "large polarons", "method": {"name": "r²SCAN, by Fröhlich's model and Feynman's solution of it, from the band masses, the Born charges and the vibrations at Γ", "program": "dft", "known_error": "In our tests on six simple semiconductors and halides, the electrons' coupling lay within 20% of the value that follows from measurements in five (listed by Devreese, arXiv:cond-mat/0004497) and was half of it in CuCl (whose measured phonon we took from memory), and holes, edges of d or f bands and compounds of Pb, Bi or Po weren't tested."}, "notes": ["Masses are in electron masses, at the polar phonons' energy from each band edge, and α is the Fröhlich coupling. The model leaves out short-range forces, which can trap a carrier whatever its α.", "Here k is in the reciprocal vectors of the cell that is given.", "The remaining notes are on the crystal's structure and ground state.", "The gap in r²SCAN is typically 20 to 30% too narrow, by our tests."], "structure": {"cell": {"a": 5.98, "c": 11.829}, "sites": [["B", "18h", 0.1046, 0.8954, 0.3826], ["B", "18h", 0.1555, 0.8445, 0.5284], ["P", "6c", 0, 0, 0.0949]], "relaxed_in": "r²SCAN", "starting_structure": "a calculated one from the Materials Project"}, "values": {"electron_frohlich_coupling": 0.046, "electron_polaron_binding_meV": 2.9, "electron_polaron_mass_m_e": 0.37, "hole_frohlich_coupling": null, "hole_polaron_binding_meV": null, "hole_polaron_mass_m_e": null, "mean_longitudinal_polar_phonon_meV": 62}, "ground_state": {"method": "r²SCAN", "program": "dft", "energy_above_hull_meV_per_atom": 0, "magnetic_order": "none"}, "notes_on_the_results": {"notes": ["ε∞ is 7.29 and ε₀ is 7.56, and 1/ε∞ − 1/ε₀, as a mean over directions, is 0.00488. The longitudinal polar modes that screen most lie between 43 and 108 meV.", "Electrons, at the zone-boundary point k = (0.5, 0, 0.5): the conductivity mass is 0.37, and α uses ⟨√m⟩² = 0.42. Summed over the polar modes, α is 0.05, and with a mean phonon of 63 meV the length √(ħ/2mω) is 11.9 Å. The polaron is bound by 2.9 meV, and its mass is 0.37. With the band's anisotropy, the coupling is taken to add to the polaron's mass as α = 0.06 would in a round band. By direction and band, the masses run from about 0.19 to 1.0 or more, so one mass stands for them only roughly.", "Holes, at the zone-boundary point k = (0, 0, 1.5): the conductivity mass is 0.58, and α uses ⟨√m⟩² = 0.64. Summed over the polar modes, α is 0.05, and with a mean phonon of 63 meV the length √(ħ/2mω) is 9.7 Å. The polaron is bound by 3.5 meV, and its mass is 0.59. With the band's anisotropy, the coupling is taken to add to the polaron's mass as α = 0.07 would in a round band. None of these numbers for the holes counts as a value, since in r²SCAN another valley at a point near k = (0.25, 0, 0.22), or a flat stretch of the band, lies within 0.05 eV of their edge, and the model leaves that out."]}, "run_times": {"this_property": ["r²SCAN DFPT Γ-point phonons, permittivity and Born charges with their ground state (14 atoms, 5×5×5 k-mesh, 5×5×5 k-mesh for the density and further k-points of its own for the field's response): 17 s on 16 vCPUs (AMD EPYC).", "r²SCAN single point with band energies, 4 runs (14 atoms, 80 k-points): from 5 s (bands at 12 k-points) to 12 s (bands at 98 k-points) on 4 vCPUs (AMD EPYC), summing to 33 s.", "Together these used 6.7 vCPU-minutes."]}}